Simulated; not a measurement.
{"formula": "Ba4Sr4Cu7CoO24", "space_group": "Cm", "property": "relaxed structure and formation energy", "method": {"name": "r²SCAN", "program": "dft", "known_error": "On oxides and halides in our tests, it missed measured formation enthalpies by 0.07 eV per atom and volumes by 1% on average. Its competing phases and elements may have used any of our builds. Put on one zero, their energies agreed within 0.13 meV per atom in nine of ten, but about one magnetic run in fifty ended in another state."}, "notes": ["A learned potential took the relaxation's first steps, and DFT finished it. No distortion of lower symmetry was looked for, except any that an order of spins or orbitals brings, so the crystal may be unstable against one.", "The hull is built from a list of measured and predicted phases of these elements, in the same method. Most of those were relaxed by a learned potential and then loosely by DFT, which in a few left the potential's cell as it was.", "In our tests the cohesive energies of 22 transition metals missed by 0.4 eV per atom on average, and a compound carries its elements' errors in proportion.", "The states at the Fermi level are averaged over about 0.1 eV.", "A label such as Ba1 counts that element's sites, in the structure's order.", "Without a U, r²SCAN can turn an insulating oxide or halide with moments into a metal.", "r²SCAN can give a metal moments that are too large, or that the real one lacks, and can choose the wrong order."], "caution": "Some of these results are doubtful; see the notes after them.", "structure": {"cell": {"a": 19.106, "b": 10.988, "c": 10.998, "beta": 125.11}, "sites": [["Ba", "2a", 0, 0, 0], ["Ba", "2a", 0.2503, 0, 0.7468], ["Ba", "2a", 0.5032, 0, 0.5003], ["Ba", "2a", 0.751, 0, 0.2459], ["Ba", "4b", 0.0035, 0.2508, 0.2511], ["Ba", "4b", 0.4998, 0.2489, 0.749], ["Sr", "2a", 0.0019, 0, 0.4959], ["Sr", "2a", 0.2499, 0, 0.2498], ["Sr", "2a", 0.5032, 0, 0.001], ["Sr", "2a", 0.7515, 0, 0.7535], ["Sr", "4b", 0.2497, 0.2536, 0.9972], ["Sr", "4b", 0.2509, 0.2462, 0.5008], ["Cu", "2a", 0.1267, 0, 0.3745], ["Cu", "2a", 0.1284, 0, 0.8763], ["Cu", "2a", 0.3761, 0, 0.6239], ["Cu", "2a", 0.6263, 0, 0.8743], ["Cu", "2a", 0.6293, 0, 0.3774], ["Cu", "2a", 0.8762, 0, 0.1248], ["Cu", "4b", 0.127, 0.2496, 0.6258], ["Cu", "4b", 0.1275, 0.2497, 0.1253], ["Cu", "4b", 0.3757, 0.2498, 0.8743], ["Cu", "4b", 0.3757, 0.2508, 0.3744], ["Co", "2a", 0.3681, 0, 0.1157], ["Co", "2a", 0.8721, 0, 0.6159], ["O", "2a", 0.0016, 0, 0.255], ["O", "2a", 0.2515, 0, 0.4949], ["O", "2a", 0.2529, 0, 0.0001], ["O", "2a", 0.5006, 0, 0.7532], ["O", "2a", 0.5124, 0, 0.2531], ["O", "2a", 0.7514, 0, 0.9958], ["O", "2a", 0.7565, 0, 0.5103], ["O", "2a", 0.9842, 0, 0.7331], ["O", "4b", 0.0026, 0.256, 0.0013], ["O", "4b", 0.122, 0.1214, 0.7468], ["O", "4b", 0.1277, 0.1252, 0.5008], ["O", "4b", 0.1275, 0.3742, 0.9998], ["O", "4b", 0.1292, 0.1227, 0.9992], ["O", "4b", 0.1308, 0.3741, 0.7549], ["O", "4b", 0.1326, 0.1241, 0.2541], ["O", "4b", 0.133, 0.3718, 0.2564], ["O", "4b", 0.134, 0.3737, 0.5096], ["O", "4b", 0.2506, 0.2503, 0.7559], ["O", "4b", 0.2532, 0.2418, 0.2436], ["O", "4b", 0.3691, 0.3739, 0.7466], ["O", "4b", 0.3701, 0.1251, 0.4897], ["O", "4b", 0.3712, 0.3732, 0.997], ["O", "4b", 0.3709, 0.3767, 0.5002], ["O", "4b", 0.3742, 0.1252, 0.7465], ["O", "4b", 0.3759, 0.1169, 0.2365], ["O", "4b", 0.3758, 0.3737, 0.2502], ["O", "4b", 0.3786, 0.1172, 0.0041], ["O", "4b", 0.4991, 0.2553, 0.4973]], "relaxed_in": "r²SCAN", "before_relaxation": {"source": "a calculated one from the Materials Project", "space_group": "Cm", "cell": {"a": 11.195, "b": 11.197, "c": 7.921, "beta": 90.09}, "sites": [["Ba", "2a", 0, 0, 0], ["Ba", "2a", 0.4977, 0, 0.5027], ["Ba", "4b", 0.249, 0.249, 0.0002], ["Sr", "2a", 0.0011, 0, 0.5034], ["Sr", "2a", 0.4968, 0, 0.9995], ["Sr", "4b", 0.2487, 0.2478, 0.5036], ["Cu", "2a", 0.2489, 0, 0.2517], ["Cu", "2a", 0.2489, 0, 0.7511], ["Cu", "2a", 0.7488, 0, 0.7516], ["Cu", "4b", 0.4989, 0.2499, 0.2522], ["Cu", "4b", 0.4989, 0.2499, 0.7511], ["Co", "2a", 0.7489, 0, 0.2545], ["O", "2a", 0.2437, 0, 0.5016], ["O", "2a", 0.2545, 0, 0.0015], ["O", "2a", 0.7448, 0, 0.0088], ["O", "2a", 0.7524, 0, 0.4959], ["O", "4b", 0.1239, 0.125, 0.7393], ["O", "4b", 0.1235, 0.1255, 0.2638], ["O", "4b", 0.1245, 0.3753, 0.7501], ["O", "4b", 0.1271, 0.3781, 0.2531], ["O", "4b", 0.3707, 0.3781, 0.2605], ["O", "4b", 0.3733, 0.3754, 0.7391], ["O", "4b", 0.3738, 0.1251, 0.7499], ["O", "4b", 0.3742, 0.1256, 0.2531], ["O", "4b", 0.4989, 0.2443, 0.0025], ["O", "4b", 0.4988, 0.2553, 0.5007]]}}, "values": {"formation_energy_eV_per_atom": -1.541, "energy_above_hull_meV_per_atom": 162, "cohesive_energy_eV_per_atom": 4.43, "band_gap_eV": 0.0, "states_at_fermi_level_per_eV_per_atom": 0.52, "unenhanced_sommerfeld_coefficient_mJ_per_K2_per_mol_of_atoms": 1.22, "density_g_per_cm3": 6.29, "volume_Å3_per_atom": 11.8, "magnetic_order": "ferrimagnetic", "kind_of_order_is_decided_in_this_method": true, "net_moment_μB_per_formula_unit": 1.68, "dimensions_of_bonding": 3, "is_polar": true, "nearest_neighbours_Å": {"Co–O": 1.75, "Cu–O": 1.83, "Sr–O": 2.65, "Ba–O": 2.72}, "neighbours": {"Ba1 and Ba3": "12 O at 2.77 to 2.83 Å [BaO₁₂ cuboctahedron]", "Ba2, Ba4, Ba5 and Ba6": "12 O at 2.72 to 2.85 Å [BaO₁₂ cuboctahedron]", "Sr1, Sr3, Sr5 and Sr6": "12 O at 2.65 to 2.87 Å [SrO₁₂ cuboctahedron]", "Sr2 and Sr4": "12 O at 2.65 to 2.81 Å [SrO₁₂ cuboctahedron]", "Cu1, Cu3, Cu4, Cu5, Cu6, Cu7, Cu8, Cu9 and Cu10": "6 O at 1.83 to 2.11 Å [CuO₆ octahedron, uneven bonds, angles 86 to 94°]", "Cu2": "6 O (4 at 1.90, 1 at 1.95 and 1 at 2.25 Å) [CuO₆ octahedron, uneven bonds]", "Co1": "6 O (5 at 1.79 to 1.87 and 1 at 2.26 Å) [CoO₆ octahedron, uneven bonds, angles 84 to 95°]", "Co2": "6 O at 1.75 to 2.02 Å [CoO₆ octahedron, uneven bonds, angles 86 to 94°]", "O1, O4, O9 and O28": "2 Cu at 1.93 to 2.00 Å (176 to 177° apart), 1 Sr at 2.65 to 2.70 Å and 3 Ba at 2.74 to 2.81 Å", "O2, O6, O18 and O19": "2 Cu at 1.92 to 1.97 Å (172 to 177° apart), 3 Sr at 2.66 to 2.85 Å and 1 Ba at 2.75 to 2.84 Å", "O3 and O7": "1 Co at 1.80 to 1.81 Å, 1 Cu at 1.95 to 1.99 Å (Co–O–Cu 175 to 180°), 1 Ba at 2.76 to 2.85 Å and 3 Sr at 2.73 to 2.79 Å", "O5": "1 Cu at 1.83 Å, 1 Co at 2.26 Å (Cu–O–Co 176°), 1 Sr at 2.68 Å and 3 Ba (2 at 2.74 and 1 at 2.82 Å)", "O8": "1 Co at 1.75 Å, 1 Cu at 2.25 Å (Co–O–Cu 178°), 3 Ba at 2.77 Å and 1 Sr at 2.82 Å", "O10, O11, O12, O13, O14, O15, O16, O17, O21, O22, O24 and O26": "2 Cu at 1.90 to 1.98 Å (174 to 180° apart), 2 Sr at 2.65 to 2.83 Å and 2 Ba at 2.72 to 2.83 Å", "O20, O23 and O27": "1 Cu at 1.91 to 2.02 Å, 1 Co at 1.85 to 2.02 Å (Cu–O–Co 173 to 176°), 2 Sr at 2.68 to 2.87 Å and 2 Ba at 2.74 to 2.84 Å", "O25": "1 Co at 1.79 Å, 1 Cu at 2.11 Å (Co–O–Cu 176°), 2 Ba at 2.76 and 2.80 Å and 2 Sr at 2.77 and 2.81 Å"}, "shortest_distances_of_other_pairs_Å": {"Ba–Co": 3.32, "Sr–Cu": 3.32, "Sr–Co": 3.33, "Ba–Cu": 3.34, "Cu–Co": 3.74, "Sr–Sr": 3.82, "Ba–Sr": 3.83, "Ba–Ba": 3.87, "Cu–Cu": 3.88}, "lowest_mixture_of_other_formulas": [{"formula": "SrCu2O4", "space_group": "I4_1/a", "share_of_atoms": 0.613, "formation_energy_eV_per_atom": -1.467, "structure_is_by_analogy": true}, {"formula": "BaO2", "space_group": "I4/mmm", "share_of_atoms": 0.225, "formation_energy_eV_per_atom": -2.087, "structure_is_from": "the Materials Project"}, {"formula": "BaCoO3", "space_group": "P6_3/mmc", "share_of_atoms": 0.125, "formation_energy_eV_per_atom": -2.052, "structure_is_from": "the Materials Project"}, {"formula": "SrO2", "space_group": "C2/c", "share_of_atoms": 0.037, "formation_energy_eV_per_atom": -2.097, "structure_is_from": "OQMD"}], "energy_above_that_mixture_meV_per_atom": 162}, "notes_on_the_results": {"notes": ["The crystal's relaxation began in space group Cm with 40 atoms in the primitive cell, and didn't keep that symmetry.", "Through their 12 O, Ba1 and Ba3 each share faces with 4 Ba, 2 Sr, 7 Cu and 1 Co, and corners with 12 Sr. Through their 12 O, Ba2 and Ba4 each share faces with 6 Sr, 7 Cu and 1 Co, and corners with 8 Ba and 4 Sr. Through their 12 O, Ba5 and Ba6 each share faces with 2 Ba, 4 Sr, 7 Cu and 1 Co, and corners with 8 Ba and 4 Sr. Through their 12 O, Sr1 and Sr3 each share faces with 6 Ba, 7 Cu and 1 Co, and corners with 4 Ba and 8 Sr. Through their 12 O, Sr2 and Sr4 each share faces with 2 Ba, 4 Sr, 7 Cu and 1 Co, and corners with 12 Ba. Through their 12 O, Sr5 and Sr6 each share faces with 4 Ba, 2 Sr, 7 Cu and 1 Co, and corners with 4 Ba and 8 Sr. Through its 6 O, each Cu shares faces with 4 Ba and 4 Sr, and corners with 4 to 6 Cu (Cu–O–Cu 172 to 180°) and 0 to 2 Co. Through its 6 O, each Co shares faces with 4 Ba and 4 Sr, and corners with 6 Cu.", "The formation energy is relative to bcc Ba, fcc Sr (ferromagnetic in r²SCAN, unlike the real metal; the moments lower that metal by about 8 meV per Sr atom), fcc Cu, ferromagnetic fcc Co (lower in r²SCAN than its usual form) and O₂ molecules.", "The SrO₂ in the mixture lies 9 meV per atom below a measured form, which is in space group I4/mmm (COD 1010114).", "No other structure of this formula was found to lie lower.", "Against the structure on which the magnetic orders were first compared, the lowest one's relaxation shifts atoms by up to 0.25 Å."]}, "run_times": {"relaxation_and_ground_state": ["The learned potential PET-OMat, first guess at the structure, which DFT may not use (40 atoms): 11 s on 4 vCPUs (AMD EPYC).", "r²SCAN single point, 27 runs: from 18 s (40 atoms, 36 k-points, light settings) to 7.8 min (80 atoms, 5×5×5 k-mesh, spin-polarised) on 16 vCPUs, summing to 47 min.", "r²SCAN relaxation, 5 runs (spin-polarised): from 2.5 min (40 atoms, 96 k-points, 5 steps) to 14 min (80 atoms, 48 k-points, 13 steps) on 16 vCPUs, summing to 44 min.", "r²SCAN single point with band energies (80 atoms, 5×5×5 k-mesh, bands at 68 k-points, spin-polarised): 12 min on 16 vCPUs (AMD EPYC).", "Together these used 27 vCPU-hours."]}}